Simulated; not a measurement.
{"formula": "Ag3Sn2Ge3P6", "space_group": "I-43m", "property": "surface energy and band edges", "of": {"face": "(1 1 0)", "terminations": ["2 Ag, with Ge2P3 at 0.39 Å beneath it as cut", "Ag2Sn2P2, with 2 Ag at 1.45 Å beneath it as cut"]}, "method": {"name": "r²SCAN on a slab, with HSE06 for the band edges that are marked so", "program": "dft", "known_error": "In our tests on ten faces, ionisation energies were on average 0.4 eV off in HSE06 and 0.8 in r²SCAN, and up to 1.1 and 1.7 too low (MgO), and seven faces' affinities 0.3 and 0.4 eV off on average, and up to 0.9 and 1.2; the surface energy is untested."}, "notes": ["The band edges given are the crystal's own.", "Broken Ge–P bonds may be left dangling, and a face that rebonds can have a far lower energy and other band edges.", "The surface stress is rough: in our test on one face of a metal, it went from 0.8 to 1.9 N/m with the mesh and the thickness.", "The cut breaks 3.8 Ag–Sn (3.08 Å), 2.5 Ge–P (2.34 Å), 2.5 Sn–P (2.62 Å) and 1.3 Ag–P (2.60 Å) bonds per nm², besides 7.6 Ag–Ag (2.89 Å) contacts, for the two new faces together.", "The slab's two sides differ, so its energy and stress are their means, and any pair of numbers is in the order of the terminations.", "The slab is bare and stoichiometric. A learned potential (PET-OMat) chose its cut and starting positions, from which r²SCAN relaxed it, with its middle held. A reconstruction may have been missed.", "The values leave out spin–orbit coupling."], "caution": "Some of these results are doubtful; see the notes after them.", "values": {"mean_surface_energy_J_per_m2": 0.81, "ionisation_energy_eV": [4.74, 4.76], "electron_affinity_eV": [4.41, 4.43], "ionisation_energy_hse06_eV": [4.75, 4.77], "electron_affinity_hse06_eV": [4.25, 4.27], "work_function_eV": [4.8, 4.82], "mean_tensile_surface_stress_averaged_over_directions_N_per_m": 1.0, "outer_atoms_move_out_from_slab_middle_A": [{"Ag": -0.64}, {"P": 0.22, "Ag": {"least": -0.51, "greatest": -0.28}, "Sn": -0.07}]}, "structure": {"cell": {"a": 10.541}, "sites": [["Ag", "12e", 0.1941, 0, 0], ["Sn", "8c", 0.2064, 0.2064, 0.2064], ["Ge", "12d", 0.25, 0.5, 0], ["P", "24g", 0.1253, 0.1253, 0.6341]], "relaxed_in": "r²SCAN", "starting_structure": "a measured one from the Crystallography Open Database", "slab": {"atoms": 84, "thickness_A": 22.4, "surface_cell": {"a": 9.13, "b": 9.13, "gamma": 109.5}}}, "ground_state": {"method": "r²SCAN", "program": "dft", "energy_above_hull_meV_per_atom": 0, "magnetic_order": "none"}, "notes_on_the_results": {"notes": ["The slab has no gap, because its faces have states of their own or charge passes between them. Moments or a larger reconstruction could open a gap and lower the energy.", "HSE06 was run on a mesh that is coarse for a slab with no gap, so its band edges are less sure.", "Another cut of this face gives 0.82 J/m², as the mean of its two sides.", "The remaining notes are on the crystal's structure and ground state.", "The ground state's band edges weren't searched for again with spin–orbit coupling, so its gap with that may be too wide.", "In r²SCAN, a gap as narrow as this crystal's is often half the real one, or less."]}, "run_times": {"this_property": ["The learned potential PET-OMat, first guess at the structure, which DFT may not use (28 atoms): 7 s on 4 vCPUs (AMD EPYC).", "The learned potential PET-OMat, screening and relaxations of candidate slabs, 4 runs: from 98 s (at most 128 atoms, 1 face) to 5.5 min (at most 128 atoms, 6 faces) on 16 vCPUs (AMD EPYC), summing to 13 min.", "r²SCAN single point, 29 runs: from 21 s (56 atoms, 4 k-points, cell with vacuum) to 13 min (168 atoms, 18 k-points, cell with vacuum) on 16 vCPUs, summing to 98 min.", "r²SCAN single point, 6 runs (28 atoms): from 48 s (64 k-points) to 9.2 min (384 k-points) on 4 vCPUs, summing to 25 min.", "r²SCAN relaxation in a fixed cell, 14 runs (cell with vacuum): from 60 s (56 atoms, 9 k-points, 7 steps) to 11 min (140 atoms, 12 k-points, 9 steps) on 16 vCPUs, summing to 48 min.", "HSE06 single point with band energies (28 atoms, 3×3×3 k-mesh, bands at 4 k-points): 56 s on 32 vCPUs (AMD EPYC).", "r²SCAN single point with band energies, 2 runs (28 atoms, bands at 1 k-point): 12 s (3×3×3 k-mesh) and 13 s (32 k-points) on 4 vCPUs (AMD EPYC).", "r²SCAN single point with band energies (84 atoms, 16 k-points, bands at 14 k-points, cell with vacuum): 3.5 min on 16 vCPUs (AMD EPYC).", "HSE06 single point, 5 runs (cell with vacuum): from 2.6 min (56 atoms, 4 k-points) to 14 min (84 atoms, 6 k-points) on 16 vCPUs (AMD EPYC), summing to 38 min.", "Together these used 56 vCPU-hours.", "These runs were for 7 cuts of its faces together."]}}